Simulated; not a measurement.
{"formula": "CdSnAs2", "space_group": "I-42d", "property": "point defect", "of": {"defect": "Cd vacancy"}, "method": {"name": "HSE06 supercell at one k-point, with the atoms relaxed from where r²SCAN+rVV10 left them after a search in PBEsol, and corrected for its size, with r²SCAN+rVV10's changes of energy in a larger supercell of 96 atoms", "program": "VASP 6.6.1, with our DFT code for the band gap and the permittivities, and pydefect 0.10.1 for the correction", "known_error": "This sort of defect wasn't checked systematically, but donors' levels deeper than 0.1 eV were 0.3 eV from measured ones on average, and anion vacancies' 0.5 eV; those tests had no larger supercell, no relaxation in the hybrid and no host whose gap r²SCAN closes."}, "notes": ["At a charge of 0 or above, the vacancy's holes can bond the anions around it in many ways. So further starting structures brought those anions together, or moved one towards the empty site. The most promising new structures, if any, were also relaxed in r²SCAN+rVV10, and count where it finds them clearly lower. A still lower one isn't ruled out.", "The values leave out spin–orbit coupling."], "caution": "Some of these results are doubtful; see the notes after them.", "structure": {"cell": {"a": 6.116, "c": 11.964}, "sites": [["Cd", "4a", 0, 0, 0], ["Sn", "4b", 0, 0, 0.5], ["As", "8d", 0.2541, 0.25, 0.125]], "relaxed_in": "r²SCAN+rVV10", "starting_structure": "a calculated one from the Materials Project"}, "values": {"host_band_gap_eV": 0.28}, "ground_state": {"method": "r²SCAN+rVV10", "program": "our DFT code", "energy_above_hull_meV_per_atom": 0, "magnetic_order": "none"}, "notes_on_the_results": {"notes": ["Charges from +2 to −2 were calculated, in a supercell of 48 atoms whose images lie 11.4 Å apart. There, at one mean-value k-point, away from Γ, VASP relaxed 17 defect structures with PBEsol, and then, with r²SCAN+rVV10, the best at each charge that the defect held. A relaxation stops, often at its first step in the second functional, once it is predicted to gain under 4 meV more in the first or 8 meV in the second, and that gain is counted. One that runs out of steps may have up to 50 meV left. The size correction (after Kumagai and Oba) uses a static permittivity of 15.5 to 17.0 by axis, from our DFT code's perturbation theory with r²SCAN. That functional gives this crystal next to no gap, so the permittivity is a rough one, from a coarse k-mesh that avoids the points of high symmetry.", "VASP then relaxed the perfect cell and five of the defect's structures in HSE06, on the same lattice but without dispersion forces. The perfect cell's atoms moved by up to 0.01 Å, which gained 0.01 eV, and the defect's structures were given the same moves beforehand. The valence-band top is the perfect cell's highest level, moved by r²SCAN's step from its k-point to the true top. The gap of 0.28 eV is HSE06's by our DFT code on r²SCAN's structure, plus the 0.01 eV by which relaxing widened it at the cell's k-point.", "With r²SCAN+rVV10, VASP also relaxed the states that are stable or nearly so in a larger supercell, of 96 atoms whose images lie 14.3 Å apart, and corrected them likewise. That changed their energies by +0.01 eV at +2, +0.04 eV at +1, +0.11 eV at 0 and −0.01 eV at −2. HSE06 wasn't run in that cell, and its energies at those charges are given the same changes.", "As the Fermi level rises through the gap, the defect's charge seems to go from +2 to −2. (+2/−2) isn't settled: at a charge of 0, a further electron may well be held like the one before it, but this method can't show by how much. The charge of −2 may not be stable at all, since the state at a charge of 0 may lie lower.", "Counting from the valence-band top, the study from r²SCAN+rVV10's energies, in HSE06's gap of 0.27 eV on r²SCAN's structure, has (0/−1) shallow, about 0.02 eV from the valence-band top by a hydrogen-like model; (−1/−2) shallow, about 0.082 eV from the valence-band top by a hydrogen-like model.", "At a charge of −2, its 4 nearest As (at first 2.65 Å away) move about 0.35 Å inwards. At a charge of +2, one As atom nearby moves 2.6 Å, into the empty site, and then has 3 As at 2.50 to 2.55 Å.", "In HSE06 some of the charge is in a band at a charge of −1, so that state is left out.", "The defect's own relaxation in HSE06 gained 0.02 eV at +2, 0.02 eV at +1, 0.02 eV at 0 and 0.01 eV at −2.", "These further numbers aren't settled. A state at a charge of −1 isn't counted, since some of the charge is in a band. If it is counted, then by HSE06's own states, at +2, +1, 0, −1 and −2, (+2/−1) lies 0.11 eV below the conduction-band bottom, (−1/−2) lies 0.06 eV below the conduction-band bottom and (+1/0) lies 0.09 eV inside the conduction band. The energy of so spread a hole depends on the cell. At its one k-point, the perfect crystal's highest filled level lies 0.25 eV below the valence-band top, and the hole gains up to 0.10 eV by exchange with itself.", "At a charge of +2 it has in effect become As on Cd's site beside a vacancy of As. No barrier to that change was calculated, so a plain vacancy may persist, with other levels. Only the nearest neighbours are listed, so longer bonds may be left out.", "In r²SCAN+rVV10 the crystal's bands meet or nearly do, so its step to the valence-band top is rough.", "The remaining notes are on the crystal's structure and ground state.", "The ground state's bands, in r²SCAN+rVV10, touch or overlap only slightly, and that functional can close a real gap."]}, "run_times": {"this_property": ["Our DFT code, r²SCAN single point, 2 runs (8 atoms): 5 s (75 k-points) and 12 s (432 k-points) on 4 vCPUs (AMD EPYC).", "Our DFT code, r²SCAN single point with band energies, 2 runs (8 atoms, 200 k-points): 11 s (bands at 112 k-points) and 23 s (bands at 301 k-points) on 16 vCPUs (Intel Xeon).", "Our DFT code, r²SCAN single point with band energies, 3 runs (8 atoms): from 7 s (75 k-points, bands at 4 k-points) to 15 s (200 k-points, bands at 15 k-points) on 4 vCPUs (AMD EPYC), summing to 31 s.", "Our DFT code, HSE06 single point (8 atoms, 75 k-points): 20 s on 16 vCPUs (AMD EPYC).", "Our DFT code, HSE06 single point with band energies, 3 runs (8 atoms, 75 k-points, bands at 3 k-points): 41 to 86 s each on 16 vCPUs, summing to 3.5 min.", "Our DFT code, r²SCAN DFPT permittivity and Born charges with their ground state (8 atoms, 32 k-points): 4.8 min on 4 vCPUs (AMD EPYC).", "Our DFT code, r²SCAN DFPT Γ-point phonons with their ground state (8 atoms, 32 k-points): 13 min on 4 vCPUs (AMD EPYC).", "pydefect, finite-size charge corrections, 20 runs: 2 to 4 s each on 4 vCPUs (AMD EPYC), summing to 48 s.", "Its runs, timed or not, include those on the perfect crystal, and the semilocal search for the defect's structures."]}}